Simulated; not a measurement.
{"formula": "BaCa2Ag", "space_group": "Cmcm", "property": "magnetic moments under pressure", "method": {"name": "r²SCAN, from cells of slightly less and more volume with the shape and atoms relaxed, at 0 K", "program": "dft", "known_error": "In our tests of r²SCAN on three strongly magnetic metals, the net moment's fall with pressure was within 12% of the measured one in two of them, but three times too small in YFe₂, and in 29 crystals whose d ln m/d ln V was 1 or more, another meta-GGA found no magnetic order in half, and typically differed by a factor of two in the rest."}, "caution": "Some of these results are doubtful; see the notes after them.", "structure": {"cell": {"a": 4.652, "b": 13.132, "c": 10.234}, "sites": [["Ba", "4c", 0, 0.0617, 0.25], ["Ca", "8f", 0, 0.3482, 0.0627], ["Ag", "4c", 0, 0.7635, 0.25]], "relaxed_in": "r²SCAN", "starting_structure": "a calculated one from the Alexandria database"}, "values": {"log_moment_slope_with_log_volume": 0.35, "hydrostatic_bulk_modulus_GPa": 18.1}, "ground_state": {"method": "r²SCAN", "program": "dft", "energy_above_hull_meV_per_atom": 34, "magnetic_order": "ferromagnetic", "kind_of_order_is_decided_in_this_method": false}, "notes_on_the_results": {"notes": ["With 2% less and more volume (steps of 0.02 in ln V), and the shape and atoms relaxed, in the same magnetic order, the pressure changes by +0.38 and −0.35 GPa, which is a bulk modulus of 18.1 GPa. Each 1% of volume changes a by −0.02%, b by 0.51% and c by 0.51%.", "The integral of the spin density's size, which is 0.20 μB per atom, changes by −0.64% when squeezed and by +0.74% when stretched, so d ln m/d ln V is 0.35. The net moment changes by +0.008 and −0.010 μB per formula unit.", "Its elastic constants didn't settle whether the structure is mechanically stable, and these results are for it with its symmetry kept.", "The remaining notes are on the crystal's structure and ground state.", "The magnetic order is undecided, since no order with opposed spins was tried. DFT often gives a metal weak moments that the real one lacks, so this one's may not be real."]}, "run_times": {"this_property": ["r²SCAN relaxation in a fixed cell, 8 runs (8 atoms, 288 k-points, spin-polarised): from 37 s (1 step) to 78 s (3 steps) on 16 vCPUs (AMD EPYC), summing to 7.4 min."]}}